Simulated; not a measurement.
{"formula": "Na3AgCl4", "space_group": "I4/mmm", "property": "effective masses", "method": {"name": "r²SCAN without spin–orbit coupling or phonons, as the bare bands' conductivity masses, averaged over each edge's carriers at 300 K", "program": "The DFT code and BoltzTraP2 26.3.1", "known_error": "In our tests against HSE06 with spin–orbit coupling, r²SCAN's mean masses were 8% off for the electrons of 12 semiconductors and 13% off for the holes of nine, which were mostly too light."}, "notes": ["A carrier's mass is the harmonic mean over directions.", "The distance to the next band is the least at one k-point, among the states within 0.1 eV of the edge.", "Values are capped at 50 mₑ. A heavier mass is only rough, and the interpolation's noise can make it far too light.", "Coordinates of k are in the reciprocal axes of the conventional cell.", "The remaining notes are on the crystal's structure and ground state.", "r²SCAN puts Cu's and Ag's filled d levels too high, so such a compound's gap is typically 1 to 2 eV too narrow, and can close."], "structure": {"cell": {"a": 5.588, "c": 11.186}, "sites": [["Na", "2a", 0, 0, 0], ["Na", "4d", 0, 0.5, 0.25], ["Ag", "2b", 0, 0, 0.5], ["Cl", "4c", 0, 0.5, 0], ["Cl", "4e", 0, 0, 0.2509]], "relaxed_in": "r²SCAN", "starting_structure": "a calculated one from the Alexandria database"}, "values": {"electron_mass_mₑ": 0.43, "electron_masses_by_direction_mₑ": {"in the ab plane": 0.4, "along c": 0.51}, "electron_density_of_states_mass_mₑ": 0.43, "effective_density_of_conduction_states_at_300_K_per_cm3": 7e+18, "conduction_bottom_at": "Γ", "distance_to_the_next_conduction_band_eV": 2.58, "hole_mass_mₑ": 0.79, "hole_masses_by_direction_mₑ": {"in the ab plane": 0.53, "along c": "over 50"}, "hole_density_of_states_mass_mₑ": 2.5, "effective_density_of_valence_states_at_300_K_per_cm3": 9.9e+19, "valence_top_at": "zone-boundary point k = (0.5, 0.5, 0.5)", "distance_to_the_next_valence_band_eV": 0.49}, "ground_state": {"method": "r²SCAN", "program": "dft", "energy_above_hull_meV_per_atom": 1, "magnetic_order": "none"}, "notes_on_the_results": {"notes": ["Holes, whose edge lies at the zone-boundary point k = (0.5, 0.5, 0.5): 0.53 mₑ in the ab plane and 55000 along c, with a harmonic mean of 0.79. Their density-of-states mass, with all bands and valleys, is 2.49 mₑ. At the edge's own wavevector, the next band lies 0.63 eV lower. Among the states within 0.1 eV of the edge, that vertical distance falls to about 0.49 eV."]}, "run_times": {"this_property": ["r²SCAN single point with band energies, 4 runs (8 atoms, 75 k-points): from 6 s (bands at 1 k-point) to 18 s (bands at 155 k-points) on 4 vCPUs (Intel Xeon), summing to 47 s.", "r²SCAN single point with band energies, 3 runs (8 atoms, 75 k-points): from 5 s to 6 s (both of those: bands at 320 k-points) on 16 vCPUs (AMD EPYC), summing to 17 s.", "BoltzTraP2, band interpolation and Boltzmann transport (8 atoms, 2 bands, 381 irreducible k-points): 16 s on 4 vCPUs (AMD EPYC).", "Together these used 8.7 vCPU-minutes."]}}